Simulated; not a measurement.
{"formula": "CoRuAl2", "space_group": "Fm-3m", "property": "orbital make-up of the electronic states", "method": {"name": "r²SCAN, with Löwdin's projections of the states", "program": "our DFT code", "known_error": "In our tests on 61 crystals, our DFT code and VASP agreed within 0.05 eV on a centre and 1 point on a share nine times in ten, but another choice of orbitals often changes a share by 10 to 60% of itself, and typically moves a centre by 0.1 eV, or by 0.3 for an early metal's d and 0.7 for a metal's p."}, "notes": ["Our DFT code projects the states on free atoms' orbitals, made orthogonal by Löwdin's method, and our own script averages over energy, so counts and shares are approximate.", "A shell's centre is the mean energy of the middle 80% of its filled states, over all its element's atoms, and its marks are the means around their 10% and 90% points. Its count includes its share of the bonds, so a formally empty shell has one too.", "Energies are from the Fermi level, and states are counted down to −12 eV, or −17 for Al 3p. A shell may have gaps between its marks, so its centre is a mean and needn't be a level. Weight in a distant band can pull a mark far out, and the centre too.", "Densities of states are of both spins, and are converged to about 5%, except beside narrow peaks and in dips. Those at the Fermi level are averaged over about 0.1 eV, so beside a steep edge they take in its tail.", "The rest of the states lies in shells that aren't named, such as most elements' outer s, or in no orbital, as between the atoms. Most metals' empty p shells aren't projected on, so their neighbours' counts and shares take in part of that weight."], "caution": "The crystal's structure or ground state is in some doubt; see the notes after the results.", "values": {"filled_shells": {"Co 3d": {"electrons_per_atom": 8.0, "centre_eV": -1.47, "lower_mark_eV": -3.4, "upper_mark_eV": -0.5}, "Ru 4d": {"electrons_per_atom": 7.7, "centre_eV": -2.4, "lower_mark_eV": -5.1, "upper_mark_eV": -0.7}, "Al 3p": {"electrons_per_atom": 2.1, "centre_eV": -3.94, "lower_mark_eV": -7.5, "upper_mark_eV": -1.1}}, "states_at_the_fermi_level_per_eV_per_atom": 0.28, "mean_states_per_eV_per_atom_in_ranges_from_the_fermi_level": {"−1.5 to 0 eV": 1.4, "−0.3 to 0 eV": 0.41, "0 to 0.3 eV": 0.27, "0 to 1.5 eV": 0.28}, "shares_at_the_fermi_level_percent": {"Co 3d": 35, "Ru 4d": 32, "Al 3p": 23, "the rest": 10}, "states_at_the_fermi_level_per_eV_per_atom_of_its_element": {"Co 3d": 0.39, "Ru 4d": 0.36, "Al 3p": 0.13}}, "structure": {"cell": {"a": 5.832}, "sites": [["Co", "4a", 0, 0, 0], ["Ru", "4b", 0.5, 0.5, 0.5], ["Al", "8c", 0.25, 0.25, 0.25]], "relaxed_in": "r²SCAN", "starting_structure": "a calculated one from the Open Quantum Materials Database"}, "ground_state": {"method": "r²SCAN", "program": "our DFT code", "energy_above_hull_meV_per_atom": 0, "magnetic_order": "antiferromagnetic"}, "notes_on_the_results": {"notes": ["Within 1.5 eV of the Fermi level the density of states, per eV and atom and averaged over about 0.1 eV, is highest (2.29) at −1.05 eV. It stays above half of that from −1.73 to −0.43 eV, which reaches beyond those 1.5 eV. Within 1.5 eV of the Fermi level it is lowest (0.13) at +0.90 eV.", "The remaining notes are on the crystal's structure and ground state.", "Only some starts reach its moments, and DFT often gives such a metal moments that the real one lacks, so this one's may not be real."]}, "run_times": {"this_property": ["Our DFT code, r²SCAN single point with density of states, 2 runs (8 atoms, 10×10×10 k-mesh, 19×19×19 k-mesh for the density of states, spin-polarised): 28 to 32 s each on 16 vCPUs (AMD EPYC)."]}}